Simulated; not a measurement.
{"formula": "Be3Mn4Si3O12Se", "space_group": "P-43n", "property": "orbital make-up of the electronic states", "method": {"name": "r²SCAN+U (U = 1.7 eV on Mn), with Löwdin's projections of the states", "program": "our DFT code", "known_error": "In our tests on eleven compounds of Cr to Ni, VASP's U, which acts on other orbitals than our DFT code's, gave the d states 1 to 9 points more of the valence edge, in one made the lowest empty state another band's, and moved the d states' centre up by up to 0.4 eV and the anion's p down by up to 0.6 in the five where those were compared, while another choice of orbitals often changes a share by 10 to 60% of itself."}, "notes": ["Our DFT code projects the states on free atoms' orbitals, made orthogonal by Löwdin's method, and our own script averages over energy, so counts and shares are approximate.", "A shell's centre is the mean energy of the middle 80% of its filled states, over all its element's atoms, and its marks are the means around their 10% and 90% points. Its count includes its share of the bonds, so a formally empty shell has one too.", "What a shell has below the lowest energy that is counted, as in the 2s bands of N, O and F, is left out, so its count can be short.", "Energies are from the valence-band top, and states are counted down to −12 eV. A shell may have gaps between its marks, so its centre is a mean and needn't be a level. Weight in a distant band can pull a mark far out, and the centre too.", "The U lowers the filled states of the shell that it acts on and raises the empty ones, so these figures depend on its size.", "The shares of the highest filled and the lowest empty state are means over any states that are degenerate with them. Those within 0.3 eV can differ, since a flatter band nearby can outweigh that state.", "These states are calculated without spin–orbit coupling, which would split Se 4p.", "The remaining notes are on the crystal's structure and ground state.", "In our tests on oxides, the gap in r²SCAN with a U missed measured ones by 0.5 eV on average, and was about as often too wide as too narrow.", "r²SCAN+U can choose the wrong magnetic order, or give one to a crystal that really has none."], "caution": "Some of these results are doubtful; see the notes after them.", "values": {"filled_shells": {"Mn 3d": {"electrons_per_atom": 5.2, "centre_eV": -2.18, "lower_mark_eV": -4.4, "upper_mark_eV": -0.5}, "Si 3p": {"electrons_per_atom": 0.9, "centre_eV": -5.19, "lower_mark_eV": -6.3, "upper_mark_eV": -2.7}, "O 2p": {"electrons_per_atom": 5.2, "centre_eV": -3.74, "lower_mark_eV": -6.5, "upper_mark_eV": -1.4}, "Se 4p": {"electrons_per_atom": 5.1, "centre_eV": -1.42, "lower_mark_eV": -3.2, "upper_mark_eV": -0.1}}, "shares_within_0.3_eV_of_the_valence_band_top_percent": {"Mn 3d": 37, "Se 4p": 36, "O 2p": 22, "the rest": 5}, "shares_within_0.3_eV_of_the_conduction_band_bottom_percent": {"O 2p": 3, "Mn 3d": 1, "Se 4p": 1, "Si 3p": 1, "the rest": 94}, "shares_of_the_highest_filled_state_percent": {"Se 4p": 41, "Mn 3d": 34, "O 2p": 21, "the rest": 3}, "shares_of_the_lowest_empty_state_percent": {"O 2p": 2, "the rest": 97}}, "structure": {"cell": {"a": 8.351}, "sites": [["Be", "6c", 0.25, 0.5, 0], ["Mn", "8e", 0.1774, 0.1774, 0.1774], ["Si", "6d", 0.25, 0, 0.5], ["O", "24i", 0.0793, 0.3578, 0.6425], ["Se", "2a", 0, 0, 0]], "relaxed_in": "r²SCAN+U (U = 1.7 eV on Mn)", "starting_structure": "a calculated one from the Materials Project"}, "ground_state": {"method": "r²SCAN+U", "program": "our DFT code", "energy_above_hull_meV_per_atom": 0, "magnetic_order": "antiferromagnetic"}, "notes_on_the_results": {"notes": ["The rest of the states lies in shells that aren't named, such as most elements' outer s, or in no orbital, as between the atoms. At the conduction-band bottom it is so large that the named shells are a poor description. Most metals' empty p shells aren't projected on, so their neighbours' counts and shares take in part of that weight."]}, "run_times": {"this_property": ["Our DFT code, r²SCAN+U single point with density of states (46 atoms, 3×3×3 k-mesh, 7×7×7 k-mesh for the density of states, spin-polarised): 5.6 min on 16 vCPUs (AMD EPYC)."]}}